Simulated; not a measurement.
{"formula": "TiPd2Pt", "space_group": "P4/mmm", "property": "Bader charges", "method": {"name": "r²SCAN, with Bader's analysis of the density", "program": "our DFT code", "known_error": "In our tests on over 100 crystals, our DFT code's and VASP's mean charges of an element differed by 0.01 e in the median, and by about 0.3 e at most, in perchlorates, where our DFT code's match a calculation with all the electrons."}, "notes": ["A Bader charge is not an oxidation state: in a salt it's usually smaller, and in an alloy it also counts how the atoms share the space.", "Our own script averages the atoms' charges, and gives any maximum of the density on a bond between two like atoms of a non-metal or metalloid to those atoms.", "Electrons between the atoms, as in an electride, count as an atom's unless the density has a maximum there.", "The values leave out spin–orbit coupling."], "values": {"mean_charges_e": {"Ti": 1.63, "Pd": -0.39, "Pt": -0.85}, "mean_basin_volumes_Å3": {"Ti": 9.3, "Pd": 15.7, "Pt": 18.6}}, "structure": {"cell": {"a": 3.874, "c": 3.956}, "sites": [["Ti", "1a", 0, 0, 0], ["Pd", "2e", 0, 0.5, 0.5], ["Pt", "1c", 0.5, 0.5, 0]], "relaxed_in": "r²SCAN", "starting_structure": "a calculated one from the Alexandria database"}, "ground_state": {"method": "r²SCAN", "program": "our DFT code", "energy_above_hull_meV_per_atom": 12, "magnetic_order": "none"}, "run_times": {"this_property": ["Our DFT code, r²SCAN single point with Bader charges (4 atoms, 3,528 k-points): 18 s on 4 vCPUs (AMD EPYC)."]}}